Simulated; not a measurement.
{"formula": "Y3VO7", "space_group": "C222_1", "property": "piezoelectric response", "method": {"name": "r²SCAN, from the Berry phases and stresses of strained cells, the Born charges and the vibrations at Γ, at 0 K", "program": "dft", "known_error": "In our tests of r²SCAN on three crystals like wurtzite, d₃₃ was 2 to 20% from the measured one, and a soft crystal's coefficients, or those whose electrons' and atoms' parts largely cancel, can be much further off."}, "notes": ["The remaining notes are on the crystal's structure and ground state.", "The gap in r²SCAN is typically 20 to 30% too narrow, by our tests."], "caution": "Some of these results are doubtful; see the notes after them.", "structure": {"cell": {"a": 7.475, "b": 10.297, "c": 7.247}, "sites": [["Y", "4a", 0.05, 0, 0], ["Y", "8c", 0.2308, 0.2721, 0.7623], ["V", "4a", 0.5089, 0, 0], ["O", "4b", 0, 0.1292, 0.25], ["O", "4b", 0, 0.5578, 0.25], ["O", "4b", 0, 0.8596, 0.25], ["O", "8c", 0.164, 0.3763, 0.0478], ["O", "8c", 0.1975, 0.3767, 0.4792]], "relaxed_in": "r²SCAN", "starting_structure": "a guess, made by putting other elements into another crystal's structure, and relaxing or resizing it with learned potentials"}, "values": {"largest_longitudinal_e_C_per_m2": null, "largest_longitudinal_d_pC_per_N": null, "largest_shear_d_pC_per_N": null, "size_of_hydrostatic_d_pC_per_N": null, "largest_longitudinal_g_mV_m_per_N": null, "largest_thickness_coupling_k2_percent": null, "largest_shear_thickness_coupling_k2_percent": null, "largest_clamped_film_e31f_C_per_m2": null, "largest_harvesting_figure_GPa": null, "e_C_per_m2": null, "d_pC_per_N": null}, "ground_state": {"method": "r²SCAN", "program": "dft", "energy_above_hull_meV_per_atom": 71, "magnetic_order": "none"}, "notes_on_the_results": {"notes": ["No reliable coefficients were found. A vibration at Γ is imaginary, at 283i cm⁻¹, so in r²SCAN the crystal would distort, unless zero-point motion or heat holds it. The response to a strain is given only at a minimum. That vibration's kinetic energy is 77% V and 21% O. Moving the atoms along the vibration at 283i cm⁻¹ would lower the space group to P2_1.", "The remaining notes are on the crystal's structure and ground state.", "An estimate puts this formula's other structure higher. It rests on a stored DFT result in the DFT code's r²SCAN+rVV10, shifted by a fit to the scale of the DFT code's r²SCAN. Only the shift depends on a structure that a learned potential relaxed."]}, "run_times": {"this_property": ["r²SCAN DFPT Γ-point phonons, permittivity and Born charges with their ground state (22 atoms, 60 k-points, further k-points of its own for the field's response): 1.9 min on 16 vCPUs (AMD EPYC)."]}}